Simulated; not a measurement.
{"formula": "U2RhC2", "space_group": "I4/mmm", "property": "orbital make-up of the electronic states", "method": {"name": "r²SCAN, with Löwdin's projections of the states", "program": "our DFT code", "known_error": "In our tests on 61 crystals, our DFT code and VASP agreed within 0.05 eV on a centre and 1 point on a share nine times in ten, but another choice of orbitals often changes a share by 10 to 60% of itself, and typically moves a centre by 0.1 eV, or by 0.3 for an early metal's d and 0.7 for a metal's p."}, "notes": ["Our DFT code projects the states on free atoms' orbitals, made orthogonal by Löwdin's method, and our own script averages over energy, so counts and shares are approximate.", "A shell's centre is the mean energy of the middle 80% of its filled states, over all its element's atoms, and its marks are the means around their 10% and 90% points. Its count includes its share of the bonds, so a formally empty shell has one too.", "Energies are from the Fermi level, and states are counted down to −12 eV, or −17 for U 6d and C 2p. A shell may have gaps between its marks, so its centre is a mean and needn't be a level. Weight in a distant band can pull a mark far out, and the centre too.", "In reality the 5f states of U are much changed by spin–orbit coupling and by correlation, which are left out, so their figures are only a rough guide.", "Densities of states are of both spins, and are converged to about 5%, except beside narrow peaks and in dips. Those at the Fermi level are averaged over about 0.1 eV, so beside a steep edge they take in its tail.", "The rest of the states lies in shells that aren't named, such as most elements' outer s, or in no orbital, as between the atoms. Most metals' empty p shells aren't projected on, so their neighbours' counts and shares take in part of that weight.", "The d shell of U is wide enough to take in part of the neighbours' states, so its weight in the filled states and at the Fermi level can be too high.", "The remaining notes are on the crystal's structure and ground state.", "A partly filled 5f shell has several states in r²SCAN, and a calculation can end in one that is up to 0.1 eV per atom above the lowest, with another gap and another ranking of the magnetic orders. In our tests, r²SCAN's volumes for metals with moments on uranium ran from 4% too small to 7% too large. In our tests against measurement, r²SCAN bound uranium's carbides too weakly, by 0.05 to 0.3 eV per atom, and most where they have least carbon.", "DFT can miss strong correlation in the 5f bands of uranium, so the real states at the Fermi level may be quite different.", "r²SCAN can give a metal moments that are too large, or that the real one lacks, and can choose the wrong order."], "caution": "The crystal's structure or ground state is in some doubt; see the notes after the results.", "values": {"filled_shells": {"U 6d": {"electrons_per_atom": 2.6, "centre_eV": null, "lower_mark_eV": null, "upper_mark_eV": -1.1}, "U 5f": {"electrons_per_atom": 2.7, "centre_eV": -1.17, "lower_mark_eV": -3.5, "upper_mark_eV": -0.2}, "Rh 4d": {"electrons_per_atom": 8.1, "centre_eV": -2.94, "lower_mark_eV": -4.6, "upper_mark_eV": -1.3}, "C 2p": {"electrons_per_atom": 2.9, "centre_eV": -2.86, "lower_mark_eV": -4.8, "upper_mark_eV": -1.3}}, "states_at_the_fermi_level_per_eV_per_atom": 0.71, "mean_states_per_eV_per_atom_in_ranges_from_the_fermi_level": {"−1.5 to 0 eV": 0.87, "−0.3 to 0 eV": 0.83, "0 to 0.3 eV": 0.78, "0 to 1.5 eV": 1.95}, "shares_at_the_fermi_level_percent": {"U 5f": 75, "U 6d": 13, "Rh 4d": 5, "C 2p": 4, "the rest": 4}, "states_at_the_fermi_level_per_eV_per_atom_of_its_element": {"U 6d": 0.22, "U 5f": 1.33, "Rh 4d": 0.17, "C 2p": 0.076}}, "structure": {"cell": {"a": 3.476, "c": 12.583}, "sites": [["U", "4e", 0, 0, 0.3541], ["Rh", "2a", 0, 0, 0], ["C", "4e", 0, 0, 0.1702]], "relaxed_in": "r²SCAN", "starting_structure": "a calculated one from the Materials Project"}, "ground_state": {"method": "r²SCAN", "program": "our DFT code", "energy_above_hull_meV_per_atom": 0, "magnetic_order": "ferromagnetic"}, "notes_on_the_results": {"notes": ["Part of U 6d lies far down, among the s bands, which pull its lower mark down to −9.8 eV, and can pull its centre too, which comes out at −3.68 eV, so neither is given as a value.", "Within 1.5 eV of the Fermi level the density of states, per eV and atom and averaged over about 0.1 eV, is highest (4.09) at the upper end of that range. Within 1.5 eV of the Fermi level it is lowest (0.43) at −0.75 eV.", "The remaining notes are on the crystal's structure and ground state.", "The ground state's moments on uranium are the spins alone, without the orbital moments that spin–orbit coupling brings. The real moments on uranium, and their order, may be quite different, and in many such metals they vanish.", "Spin–orbit coupling takes the ground state's density of states at the Fermi level from 0.71 to 1.13 per eV per atom. So large a change may come from a sharp peak, and is then unreliable."]}, "run_times": {"this_property": ["Our DFT code, r²SCAN single point with density of states (5 atoms, 11×11×11 k-mesh, 20×20×20 k-mesh for the density of states, spin-polarised): 26 s on 16 vCPUs (AMD EPYC)."]}}